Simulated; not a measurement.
{"formula": "K2Ag2NpS4", "space_group": "C2/m", "property": "relaxed structure and formation energy", "method": {"name": "r²SCAN", "program": "dft", "known_error": "On compounds of Pa to Cm in our tests, with or without rVV10, it missed over 50 measured formation enthalpies by 0.07 to 0.08 eV per atom and 147 volumes by 2.2% on average."}, "notes": ["A learned potential took the relaxation's first steps, and DFT finished it. No distortion of lower symmetry was looked for, except any that an order of spins or orbitals brings, so the crystal may be unstable against one.", "The values with spin–orbit coupling rest on a further run, with no atom moved and the spins started along c. All the others leave it out. With Pa to Cm we haven't tested the coupling's effect on the formation energy against measurement, and it can differ much between functionals and between programs.", "The hull is built from a list of measured and predicted phases of these elements, in the same method. Most of those were relaxed by a learned potential and then loosely by DFT, which in a few left the potential's cell as it was.", "In our tests the cohesive energies of 22 transition metals missed by 0.4 eV per atom on average, and a compound carries its elements' errors in proportion.", "In our tests the cohesive energies of Th to Cm missed by up to 1 eV per atom.", "A label such as S1 counts that element's sites, in the structure's order.", "The formation energy is relative to bcc K, fcc Ag, α-Np and orthorhombic S₈.", "Our list of phases has no other structure of this formula, so none was compared.", "A partly filled 5f shell has several states in r²SCAN, and a calculation can end in one that is up to 0.1 eV per atom above the lowest, with another gap and another ranking of the magnetic orders.", "The moments on neptunium are the spins alone, without the orbital moment, which opposes the spin and is usually as large or larger. The real moments on neptunium, and their order, may be quite different, or they may vanish.", "Neptunium has no stable isotope, so this crystal is radioactive.", "r²SCAN can choose the wrong magnetic order, or give one to a crystal that really has none."], "values": {"formation_energy_eV_per_atom": -1.26, "energy_above_hull_meV_per_atom": 0, "cohesive_energy_eV_per_atom": 3.88, "band_gap_eV": 0.98, "gap_is_direct": false, "least_direct_gap_eV": 1.08, "density_g_per_cm3": 4.99, "volume_Å3_per_atom": 24.39, "magnetic_order": "antiferromagnetic", "kind_of_order_is_decided_in_this_method": true, "net_moment_μB_per_formula_unit": 0.0, "formation_energy_with_spin_orbit_eV_per_atom": -1.253, "band_gap_with_spin_orbit_eV": 0.9, "dimensions_of_bonding": 3, "is_polar": false, "nearest_neighbours_Å": {"Ag–S": 2.51, "Np–S": 2.73, "K–S": 3.26}, "neighbours": {"K": "7 S at 3.26 to 3.49 Å", "Ag": "4 S (1 at 2.51, 2 at 2.59 and 1 at 2.69 Å), 2 Ag at 2.86 Å and 2 Np at 3.43 Å [AgS₄ tetrahedron, angles 104 to 114°]", "Np": "6 S (2 at 2.73 and 4 at 2.77 Å) and 4 Ag at 3.43 Å [NpS₆ octahedron, angles 85 to 95°]", "S1": "3 Ag (2 at 2.59 and 1 at 2.69 Å), 1 Np at 2.73 Å and 3 K (1 at 3.26 and 2 at 3.28 Å)", "S2": "1 Ag at 2.51 Å, 2 Np at 2.77 Å and 4 K (2 at 3.37 and 2 at 3.49 Å)"}, "shortest_distances_of_other_pairs_Å": {"K–Ag": 3.57, "K–K": 3.82}, "lowest_mixture_of_other_formulas": [{"formula": "K2NpS3", "space_group": "C2/m", "share_of_atoms": 0.444, "formation_energy_eV_per_atom": -1.793, "structure_is_from": "Alexandria"}, {"formula": "KAg5S3", "space_group": "P-62c", "share_of_atoms": 0.333, "formation_energy_eV_per_atom": -0.406, "structure_is_from": "the Materials Project"}, {"formula": "KAgNpS3", "space_group": "Cmcm", "share_of_atoms": 0.222, "formation_energy_eV_per_atom": -1.453, "structure_is_from": "the Materials Project"}], "energy_above_that_mixture_meV_per_atom": -5}, "structure": {"cell": {"a": 14.94, "b": 4.103, "c": 7.67, "beta": 111.01}, "sites": [["K", "4i", 0.1361, 0, 0.5667], ["Ag", "4i", 0.3195, 0, 0.0189], ["Np", "2a", 0, 0, 0], ["S", "4i", 0.1926, 0, 0.1943], ["S", "4i", 0.4911, 0, 0.2364]], "relaxed_in": "r²SCAN", "before_relaxation": {"source": "a calculated one from the Alexandria database", "space_group": "C2/m", "cell": {"a": 14.982, "b": 4.112, "c": 7.695, "beta": 110.67}, "sites": [["K", "4i", 0.1363, 0, 0.567], ["Ag", "4i", 0.3213, 0, 0.0202], ["Np", "2a", 0, 0, 0], ["S", "4i", 0.1918, 0, 0.1938], ["S", "4i", 0.493, 0, 0.2334]]}}, "notes_on_the_results": {"notes": ["Through its 4 S, Ag shares edges with 2 Ag and 2 Np, and corners with 2 Ag (Ag–S–Ag 105°) and 1 Np. Through its 6 S, Np shares edges with 4 Ag and 2 Np, and corners with 2 Ag. That count leaves out K.", "The relaxed crystal is itself among the listed phases, one from Alexandria.", "Its gap is called direct or indirect in the zone of the magnetic cell, which is twice as large as the crystal's primitive cell and folds its bands. r²SCAN puts the filled 5f levels of neptunium too high and the empty ones too low, so the real gap may be much wider than r²SCAN's."]}, "run_times": {"relaxation_and_ground_state": ["The learned potential PET-OMat, first guess at the structure, which DFT may not use (9 atoms): 9 s on 4 vCPUs (AMD EPYC).", "r²SCAN single point, 6 runs (9 atoms): from 24 s (48 k-points, spin-polarised) to 74 s (96 k-points, spin-polarised, light settings) on 4 vCPUs, summing to 5.5 min.", "r²SCAN single point, 8 runs (spin-polarised): from 23 s to 1.7 min (both of those: 18 atoms, 48 k-points, light settings) on 16 vCPUs, summing to 6.8 min.", "r²SCAN relaxation, 2 runs (spin-polarised): 61 s (9 atoms, 96 k-points, 7 steps) and 4.7 min (18 atoms, 60 k-points, 8 steps) on 16 vCPUs (Intel Xeon).", "r²SCAN single point with band energies, 4 runs (18 atoms, spin-polarised): from 1.8 min (36 k-points, bands at 14 k-points) to 3.1 min (120 k-points, bands at 196 k-points) on 16 vCPUs, summing to 9.4 min.", "r²SCAN+SOC single point with band energies (18 atoms, 36 k-points, bands at 14 k-points): 20 min on 16 vCPUs (Intel Xeon).", "Together these used 12 vCPU-hours."]}}